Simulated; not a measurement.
{"formula": "CsNaHgSe", "space_group": "P4/nmm", "property": "band gap", "method": {"name": "HSE06, without phonons or spin–orbit coupling, but for the values that name the coupling", "program": "dft", "known_error": "In our tests on 27 semiconductors to which it gave under 1 eV, HSE06 missed the measured gap by 0.2 eV on average."}, "notes": ["The change that spin–orbit coupling makes to the gap is from HSE06 made self-consistent with it.", "The gap with the coupling is the one to compare with measurement.", "In our tests on 16 gaps under 4 eV, HSE06 with the coupling was 0.2 eV narrower than measured on average, and it can be 1 eV narrower in an ionic crystal."], "structure": {"origin_choice": 2, "cell": {"a": 4.812, "c": 11.62}, "sites": [["Cs", "2c", 0.25, 0.25, 0.2475], ["Na", "2a", 0.75, 0.25, 0], ["Hg", "2b", 0.75, 0.25, 0.5], ["Se", "2c", 0.25, 0.25, 0.8586]], "relaxed_in": "r²SCAN+rVV10", "starting_structure": "a calculated one from the Alexandria database"}, "values": {"band_gap_eV": 0.41, "gap_type": "indirect", "valence_top_at": "Z", "conduction_bottom_at": "M", "least_direct_gap_eV": 0.88, "least_direct_gap_at": "M", "band_gap_with_spin_orbit_eV": 0.19, "least_direct_gap_with_spin_orbit_eV": 0.76}, "ground_state": {"method": "r²SCAN+rVV10", "program": "dft", "energy_above_hull_meV_per_atom": 99, "band_gap_eV": 0.11, "band_gap_with_spin_orbit_eV": 0.0, "magnetic_order": "none"}, "notes_on_the_results": {"notes": ["The remaining notes are on the crystal's structure and ground state.", "Spin–orbit coupling takes the ground state's density of states at the Fermi level from 0.00 to 0.08 per eV per atom."]}, "run_times": {"this_property": ["HSE06 single point (8 atoms, 64 k-points): 20 s on 16 vCPUs (Intel Xeon).", "HSE06 single point with band energies, 6 runs (8 atoms): from 12 s (16 k-points, bands at 1 k-point) to 34 s (64 k-points, bands at 4 k-points) on 16 vCPUs (Intel Xeon), summing to 2.8 min.", "HSE06+SOC single point with band energies (8 atoms, 16 k-points, bands at 1 k-point): 99 s on 16 vCPUs (Intel Xeon).", "Together these used 76 vCPU-minutes."]}}